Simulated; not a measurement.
{"formula": "Sr2TiO4", "space_group": "I4/mmm", "property": "a first look at the phonon spectrum and its stability", "method": {"name": "harmonic phonons in a learned potential, starting from the crystal as relaxed in r²SCAN", "program": "the learned potential PET-OMAD", "settings": {"potential": "PET-OMAD"}, "run_in": "PET-OMAD", "by_quantity": ["standard entropy: PET-OMAD, harmonic, on a structure that the potential relaxed and DFT didn't, at 298 K", "heat capacity: PET-OMAD, harmonic, at constant volume, on a structure that the potential relaxed and DFT didn't, at 298 K", "highest phonon at Γ without LO–TO splitting: PET-OMAD, harmonic, on a structure that the potential relaxed and DFT didn't"], "in_general": "The potential, and not DFT, relaxes the crystal. Force constants come from moving each atom in a supercell. A potential has no electric fields or spins, so the LO–TO splitting is missing. In PET-MAD, 14 of 217 non-magnetic crystals known at room temperature have imaginary modes, and nine in ten of the stable ones' entropies lie within 8% of measured ones (CRC Handbook; Robie and Hemingway, 1995). The potential gives the forces, and no DFT is run. Our own scripts relax the crystal, and find the force constants and frequencies at the calculated wavevectors. phonopy interpolates, and the scripts sum over its modes."}, "notes": ["Dispersion: every mode's frequency in cm⁻¹ along three lines from Γ, in the reciprocal axes of the conventional cell, up to the wave that doubles the primitive cell. A point with * is interpolated."], "structure": {"cell": {"a": 3.889, "c": 12.586}, "sites": [["Sr", "4e", 0, 0, 0.3547], ["Ti", "2a", 0, 0, 0], ["O", "4c", 0, 0.5, 0], ["O", "4e", 0, 0, 0.1578]], "relaxed_in": "r²SCAN", "starting_structure": "a measured one from the Crystallography Open Database"}, "values": {"has_no_imaginary_phonon_by_a_learned_potential": true, "lowest_optical_phonon_at_Γ_(negative_if_imaginary)_by_a_learned_potential_in_cm⁻¹": 115, "highest_phonon_at_Γ_without_the_LO_shift_by_a_learned_potential_in_cm⁻¹": 543, "lowest_phonon_among_the_waves_that_double_the_cell_(negative_if_imaginary)_by_a_learned_potential_in_cm⁻¹": 71, "most_imaginary_phonon_(negative_or_0_if_there_is_none)_by_a_learned_potential_in_cm⁻¹": 0, "top_of_the_phonon_spectrum_by_a_learned_potential_in_cm⁻¹": 833, "mean_phonon_frequency_by_a_learned_potential_in_cm⁻¹": 290, "ratio_of_the_lowest_phonon_gap's_upper_edge_to_its_lower_(1_if_there_is_no_gap)_by_a_learned_potential": 1, "zero-point_energy_by_a_learned_potential_in_meV_per_atom": 53.9, "vibrational_entropy_at_298_K_by_a_learned_potential_in_J/(K·mol_of_atoms)": 23.5, "harmonic_heat_capacity_at_298_K_by_a_learned_potential_in_J/(K·mol_of_atoms)": 20.7}, "notes_on_the_results": {"notes": ["Harmonic phonons in the learned potential PET-OMAD, which learned PBEsol, from moving each atom in a supercell at least 10 Å across. The potential itself relaxed the crystal, to 13.37 Å³ per atom, and every value here is for that structure, which DFT didn't relax. The potential has no electric fields, so a polar insulator's LO–TO splitting is missing, and the top of its spectrum may be too low.", "Stability: no mode is imaginary at the wavevectors that were calculated, and the interpolation finds none between them, though it can miss a weak instability to a uniform strain.", "At Γ the optical modes are at 115 (×2), 123 (×2), 181 (×2), 200, 208, 233 (×2), 265 (×2), 292, 337, 469, 537 (×2) and 543 cm⁻¹. The whole spectrum's top is 833 cm⁻¹.", "On the zone's boundary, where a wave doubles the cell, the lowest mode at each point is 71 cm⁻¹ at q = (0, 0, 1), 84 cm⁻¹ at q = (1/2, 0, 1/2) and 91 cm⁻¹ at q = (1/2, 1/2, 0). The softest has 65% of its kinetic energy on Sr and 25% on Ti, and moves the atoms mostly perpendicular to c. Ti moves furthest. Here q is in the reciprocal axes of the conventional cell.", "The spectrum has no gap wider than 6 cm⁻¹.", "The mean frequency is 290 cm⁻¹. By element it is 136 for Sr, 307 for Ti and 363 for O. At 298 K the root-mean-square displacement along one axis, averaged over all directions, is 0.080 Å for Sr, 0.063 Å for Ti and 0.091 Å for O.", "The zero-point energy is 53.9 meV per atom, and the vibrational free energy, with it, is 20 meV per atom at 298 K, −80 at 600 K and −270 at 1000 K. At 298 K the entropy is 23.5 and the heat capacity at constant volume 20.7 J/(K·mol of atoms), which is 83% of 3R. These leave out anharmonicity, thermal expansion and any part of the electrons or spins.", "Along (ζ, 0, 0), ζ = 0: 0 (×3), 115 (×2), 123 (×2), 181 (×2), 200, 208, 233 (×2), 265 (×2), 292, 337, 469, 537 (×2), 543; ζ = 1/4*: 78, 83, 107, 111, 119, 163, 172, 183, 219, 239, 242, 265, 267, 299, 343, 357, 415, 464, 493, 541, 675; ζ = 1/2: 83, 103, 104, 138, 139, 156, 156, 181, 181, 226, 269, 277, 298, 333, 361, 410, 446, 469, 511, 523, 753; ζ = 3/4*: 83, 100, 105, 115, 157, 163, 165, 168, 192, 226, 228, 255, 274, 293, 343, 369, 435, 504, 532, 534, 696; ζ = 1: 71 (×2), 97 (×2), 136 (×2), 154, 164, 187 (×2), 193, 244 (×2), 246 (×2), 291, 445, 537 (×2), 595, 620.", "Along (ζ, ζ, 0), ζ = 0: as above; ζ = 1/8*: 54, 58, 95, 106, 119, 146, 164, 195, 219, 225, 230, 242, 265, 281, 329, 340, 363, 465, 504, 540, 635; ζ = 1/4: 84, 90, 110, 116, 123, 170, 177, 182, 204, 214, 258, 290, 337, 344, 352, 368, 451, 456, 501, 541, 788; ζ = 3/8*: 96, 104, 116, 123, 132, 152, 168, 172, 202, 210, 271, 282, 374, 389, 394, 429, 430, 436, 510, 534, 832; ζ = 1/2: 91, 110, 111, 130, 130, 140, 144, 168, 205, 219, 266, 277, 395, 403, 414, 417, 461, 464, 466, 528, 811.", "Along (0, 0, ζ), ζ = 0: as above; ζ = 1/4*: 24 (×2), 42, 113 (×2), 126 (×2), 182 (×2), 195, 221, 233 (×2), 264 (×2), 292, 419, 473, 537 (×2), 551; ζ = 1/2: 46 (×2), 88, 107 (×2), 131 (×2), 184 (×2), 187, 216, 235 (×2), 259 (×2), 292, 453, 537 (×2), 561, 574; ζ = 3/4*: 63 (×2), 101 (×2), 128, 135 (×2), 178, 186 (×2), 201, 238 (×2), 252 (×2), 291, 448, 537 (×2), 573, 630; ζ = 1: 71 (×2), 97 (×2), 136 (×2), 154, 164, 187 (×2), 193, 244 (×2), 246 (×2), 291, 445, 537 (×2), 595, 620."]}, "run_times": {"this_calculation": ["The learned potential PET-OMAD, relaxation, and finite-displacement phonons in a supercell (224 atoms, 42 displacements): 34 s on 4 vCPUs (AMD EPYC).", "phonopy, phonon spectrum and thermal properties from given force constants (7 atoms): 2 s on 4 vCPUs (Intel Xeon).", "phonopy, phonon dispersion from given force constants (7 atoms): 1 s on 4 vCPUs (Intel Xeon).", "Together these used 2.5 vCPU-minutes."]}}